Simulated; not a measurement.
{"formula": "LuCo3", "space_group": "R-3m", "property": "relaxed structure and ground state", "method": {"name": "PBE0", "program": "dft", "in_general": "The crystal is relaxed with density functional theory in a plane-wave PAW code, using PBE0, a hybrid functional with a quarter of exact exchange, with spin. DFT starts from a learned potential's guess (PET-MAD or PET-OMat) where that lies near the starting structure, and from the starting structure too where the guess goes far. A few collinear magnetic orders are tried wherever a moment survives, and the relaxation keeps the starting symmetry unless such an order lowers it. All this is at 0 K, for perfectly ordered crystals, without zero-point energy, spin–orbit coupling, a Hubbard U or long-range dispersion forces. Here r²SCAN relaxes each crystal first and searches its magnetic orders. PBE0 then relaxes it again on a coarser k-mesh, and its energy is corrected to the usual mesh by the change that r²SCAN shows between the two. In HSE06, where we tested it, that leaves an error of about 2 meV per atom in an insulator, and up to 20 in a metal. Where both functionals give a crystal no moments and a gap of over 0.15 eV, and r²SCAN shows that the coarser mesh displaces its structure, that is corrected in the same way.", "caveats": ["In a magnetic alloy or element, PBE0 has several states of the d orbitals, and one of lower symmetry may lie below this one. In our tests in HSE06 one did in four of eight such metals, by 0.04 to 0.21 eV per atom.", "The hcp Co that was compared keeps the crystal's symmetry. In our tests in HSE06, a state of its d orbitals with lower symmetry lay up to 0.11 eV per atom below that, though still above fcc Co."]}, "notes": ["PBE0 began from r²SCAN's result, and ran on a coarser k-mesh. Its energy is corrected to the usual mesh by the change that r²SCAN shows between the two, which in a metal leaves it uncertain by 5 to 20 meV per atom.", "The hcp Co that was compared keeps the crystal's symmetry. In our tests in HSE06, a state of its d orbitals with lower symmetry lay up to 0.11 eV per atom below that, though still above fcc Co."], "structure": {"cell": {"a": 5.122, "c": 23.801}, "sites": [["Lu", "3a", 0, 0, 0], ["Lu", "6c", 0, 0, 0.1442], ["Co", "3b", 0, 0, 0.5], ["Co", "6c", 0, 0, 0.3287], ["Co", "18h", 0.1676, 0.8324, 0.2505]], "relaxed_in": "PBE0", "starting_structure": "a calculated one from the Materials Project", "before_relaxation": {"space_group": "R-3m", "cell": {"a": 4.92, "c": 24.166}, "sites": [["Lu", "3a", 0, 0, 0], ["Lu", "6c", 0, 0, 0.1397], ["Co", "3b", 0, 0, 0.5], ["Co", "6c", 0, 0, 0.3346], ["Co", "18h", 0.1652, 0.8348, 0.2514]]}}, "values": {"volume_Å3_per_atom": 15.02, "density_g_per_cm3": 9.72, "formation_energy_eV_per_atom": -0.105, "band_gap_eV": 0.0, "magnetic_order": "ferromagnetic", "net_spin_moment_μB_per_formula_unit": 4.66, "largest_atomic_spin_moment_μB": 2.08}, "notes_on_the_results": {"notes": ["Relaxed LuCo₃: space group R-3m, 12 atoms in the primitive cell, 15.02 Å³ per atom, 9.72 g/cm³", "Neighbours: Lu1 has 18 Co (6 at 2.96 and 12 at 3.23 Å) and 2 Lu at 3.43 Å. Lu2 has 12 Co (3 at 2.93, 6 at 2.95 and 3 at 3.00 Å) and 4 Lu (3 at 3.14 and 1 at 3.43 Å). Co1 has 6 Co at 2.48 Å and 6 Lu at 3.00 Å [icosahedron]. Co2 has 9 Co (3 at 2.38, 3 at 2.55 and 3 at 2.97 Å) and 3 Lu at 2.96 Å. Co3 has 7 Co at 2.38 to 2.57 Å and 5 Lu (1 at 2.93, 2 at 2.95 and 2 at 3.23 Å) [icosahedron].", "Formation energy: −0.105 eV per atom, from hcp Lu (space group P6_3/mmc, ferromagnetic in the lowest state that our search found in PBE0, unlike the real metal) and ferromagnetic fcc Co (space group Fm-3m; PBE0 puts this form 130 meV per atom lower than hcp Co).", "Magnetism: ferromagnetic, with a net moment of 4.66 μB per formula unit (μ₀M = 0.904 T). The moments within atomic spheres, whose radii are about 0.4 of each atom's shortest bond and so grow with it, are Lu1 −0.31, Lu2 −0.32, Co1 2.05, Co2 2.08, Co3 1.98 μB. The opposed moments on Lu are too small to count in the order's name, and over 0.5 μB they would make it ferrimagnetic. This order is the lowest that a search in r²SCAN found from 14 collinear starts. In r²SCAN itself, the best order with opposed spins lies 68 meV per Co above parallel spins.", "A second start, with a U on the open shells, didn't converge in at least one of the states that were compared. So a lower state may have been missed, which can lie 0.2 eV per atom below this one. In a magnetic alloy or element, PBE0 has several states of the d orbitals, and one of lower symmetry may lie below this one. In our tests in HSE06 one did in four of eight such metals, by 0.04 to 0.21 eV per atom.", "r²SCAN had relaxed the crystal to 14.01 Å³ per atom.", "Band gap (PBE0): none, so it is a metal."]}, "run_times": {"this_calculation": ["r²SCAN single point, 5 runs: from 21 s (12 atoms, 64 k-points, spin-polarised) to 74 s (12 atoms, 196 k-points, spin-polarised, light settings) on 4 vCPUs (Intel Xeon), summing to 3.4 min.", "r²SCAN single point, 6 runs (spin-polarised): from 11 s (24 atoms, 98 k-points, light settings) to 66 s (24 atoms, 338 k-points) on 16 vCPUs, summing to 3.0 min.", "r²SCAN relaxation (12 atoms, 256 k-points, spin-polarised, 9 steps): 5.4 min on 16 vCPUs (Intel Xeon).", "r²SCAN single point, 5 runs (12 atoms, spin-polarised): from 37 s (98 k-points) to 6.5 min (196 k-points, light settings) on 4 vCPUs (Intel Xeon), summing to 13 min.", "r²SCAN single point, 7 runs (spin-polarised): from 28 s (24 atoms, 98 k-points, light settings) to 7.9 min (12 atoms, 196 k-points, light settings) on 16 vCPUs, summing to 13 min.", "r²SCAN relaxation, 4 runs (spin-polarised): from 22 s (12 atoms, 256 k-points, 2 steps) to 92 s (24 atoms, 128 k-points, 6 steps) on 16 vCPUs (Intel Xeon), summing to 3.6 min.", "PBE0 single point, 3 runs (spin-polarised): from 5.6 min (12 atoms, 98 k-points) to 67 min (24 atoms, 49 k-points) on 32 vCPUs, summing to 1.7 h.", "PBE0 single point, with its SCF unconverged, 2 runs (12 atoms, 98 k-points, spin-polarised): 78 s to 1.9 min each on 32 vCPUs.", "PBE0 relaxation, 2 runs (spin-polarised, 6 steps): 13 min (12 atoms, 98 k-points) and 57 min (24 atoms, 49 k-points) on 32 vCPUs (AMD EPYC).", "Together these used 102 vCPU-hours."]}}